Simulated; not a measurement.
{"formula": "Pd12Ga3Al", "space_group": "P4/mmm", "property": "electric field gradients and quadrupole couplings", "method": {"name": "r²SCAN", "program": "our DFT code", "known_error": "In our tests on 74 crystals, 83 quadrupole couplings of various elements lay typically 10% from the measured ones, and within 25% four times in five, though small ones can be far off."}, "notes": ["The gradients are for atoms at rest. Vzz is the tensor's principal value of largest size. A coupling is the size of eQVzz/h, for the isotope's tabulated quadrupole moment Q (Stone, IAEA, INDC(NDS)-0833, 2021). A site's number counts its element's sites in the structure's order."], "caution": "Some of these results are doubtful; see the notes after them.", "structure": {"cell": {"a": 3.88, "c": 15.542}, "sites": [["Pd", "1a", 0, 0, 0], ["Pd", "1b", 0, 0, 0.5], ["Pd", "2g", 0, 0, 0.2509], ["Pd", "4i", 0, 0.5, 0.1253], ["Pd", "4i", 0, 0.5, 0.3763], ["Ga", "1c", 0.5, 0.5, 0], ["Ga", "2h", 0.5, 0.5, 0.2494], ["Al", "1d", 0.5, 0.5, 0.5]], "relaxed_in": "r²SCAN", "starting_structure": "a calculated one from the Alexandria database"}, "values": {"sites": {"Pd1": {"Vzz_1e21_V_per_m2": -4.67, "asymmetry": 0.0, "isotope": "105Pd", "quadrupole_coupling_size_MHz": 74.5, "highest_NQR_line_MHz": 22.3}, "Pd2": {"Vzz_1e21_V_per_m2": -4.82, "asymmetry": 0.0, "isotope": "105Pd", "quadrupole_coupling_size_MHz": 76.9, "highest_NQR_line_MHz": 23.1}, "Pd3": {"Vzz_1e21_V_per_m2": -4.42, "asymmetry": 0.0, "isotope": "105Pd", "quadrupole_coupling_size_MHz": 70.6, "highest_NQR_line_MHz": 21.2}, "Pd4": {"Vzz_1e21_V_per_m2": -4.61, "asymmetry": 0.06, "isotope": "105Pd", "quadrupole_coupling_size_MHz": 73.6, "highest_NQR_line_MHz": 22.1}, "Pd5": {"Vzz_1e21_V_per_m2": -4.6, "asymmetry": 0.04, "isotope": "105Pd", "quadrupole_coupling_size_MHz": 73.4, "highest_NQR_line_MHz": 22.0}, "Ga1": {"Vzz_1e21_V_per_m2": 0.01}, "Ga2": {"Vzz_1e21_V_per_m2": 0.2, "asymmetry": 0.0, "isotope": "69Ga", "quadrupole_coupling_size_MHz": 0.815, "highest_NQR_line_MHz": 0.408}, "Al": {"Vzz_1e21_V_per_m2": -0.11, "asymmetry": 0.0, "Vzz_axis": "along c", "isotope": "27Al", "quadrupole_coupling_size_MHz": 0.401, "highest_NQR_line_MHz": 0.12}}}, "ground_state": {"method": "r²SCAN", "program": "our DFT code", "energy_above_hull_meV_per_atom": 60, "magnetic_order": "none"}, "notes_on_the_results": {"notes": ["By Löwdin's projections, Al's p orbital along the axis of Vzz holds 0.68 electrons, and the two across it 0.68 each on average. These counts move charge from anions to cations, so they compare only between sites with like neighbours, and to about 0.03 electron. In our tests an imbalance of under 0.2 electron followed the gradient poorly.", "The gradient at Pd1, Pd2, Pd3, Pd4 and Pd5 is what is left of large parts that cancel. In our repeats of gradients over 0.3 × 10²¹ V/m² that passed our other checks, our DFT code's and VASP's sizes differed by over a quarter at 3 of 36 sites of Pd and 12 of 55 of Pt.", "At Pd1, Pd2, Pd3, Pd4, Pd5, Ga1 and Ga2, a coarser mesh of k-points may change the gradient by up to a quarter, or by 0.04 × 10²¹ V/m² where it is small.", "At Ga1 the asymmetry comes out as 0.00, and 69Ga's coupling and highest NQR line as 0.036 and 0.018 MHz. Only Vzz is given as a value, and it shows only that the gradient is near zero, since in a metal so small a one may be mostly the k-mesh's noise."]}, "run_times": {"this_property": ["Our DFT code, r²SCAN single point with electric field gradients (16 atoms, 768 k-points): 27 s on 16 vCPUs (Intel Xeon).", "Our DFT code, r²SCAN single point with electric field gradients (16 atoms, 392 k-points): 33 s on 4 vCPUs (Intel Xeon).", "Our DFT code, r²SCAN single point (16 atoms, 864 k-points): 35 s on 16 vCPUs (Intel Xeon).", "Together these used 19 vCPU-minutes."]}}